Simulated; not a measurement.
{"formula": "CoV2S4", "space_group": "C2/m", "property": "phonon-limited electrical resistivity", "method": {"name": "An attempt at harmonic phonons and their coupling to each spin's electrons by linear response in PBEsol, without spin–orbit coupling", "program": "dft", "known_error": "It leaves out magnons and disorder of the spins, and in our tests it gave 0.24 to 0.79 times the measured resistivities of seven magnets that are ordered at 300 K, and Fe's current a polarisation of 21%, against 77% measured in a film (arXiv:2412.20531)."}, "notes": ["It's in PBEsol since we don't run r²SCAN's linear response on magnets.", "The remaining notes are on the crystal's structure and ground state.", "r²SCAN can give a metal moments that are too large, or that the real one lacks, and can choose the wrong order."], "caution": "The crystal's structure or ground state is in some doubt; see the notes after the results.", "structure": {"cell": {"a": 12.455, "b": 3.465, "c": 5.883, "beta": 116.81}, "sites": [["Co", "2a", 0, 0, 0], ["V", "4i", 0.2589, 0, 0.2915], ["S", "4i", 0.117, 0, 0.4502], ["S", "4i", 0.3641, 0, 0.0228]], "relaxed_in": "r²SCAN", "starting_structure": "a calculated one from the Materials Project"}, "values": {"resistivity_300K_microohm_cm": null}, "ground_state": {"method": "r²SCAN", "program": "dft", "energy_above_hull_meV_per_atom": 30, "magnetic_order": "ferrimagnetic"}, "notes_on_the_results": {"notes": ["No value is given. PBEsol loses its moments, so the response would be of another state than the ground state's. Either state may be the real one.", "The remaining notes are on the crystal's structure and ground state.", "The ground state's bands, in r²SCAN, touch or overlap only slightly, and that functional can close a real gap."]}, "run_times": {"this_property": ["PBEsol single point, 2 runs (7 atoms): 7 s (80 k-points, spin-polarised) and 21 s (1,024 k-points) on 4 vCPUs (Intel Xeon).", "PBEsol single point (7 atoms, 1,024 k-points, spin-polarised): 10 s on 16 vCPUs (AMD EPYC).", "PBEsol relaxation, 2 runs (7 atoms): 6 s (432 k-points, 4 steps) and 13 s (384 k-points, spin-polarised, 10 steps) on 16 vCPUs (AMD EPYC).", "Together these used 9.6 vCPU-minutes."]}}